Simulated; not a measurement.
{"formula": "Cu3AsTe4", "space_group": "Pmn2_1", "property": "relaxed structure and formation energy", "method": {"name": "r²SCAN+rVV10", "program": "dft"}, "notes": ["A learned potential took the relaxation's first steps, and DFT finished it. No distortion of lower symmetry was looked for, except any that an order of spins or orbitals brings, so the crystal may be unstable against one.", "The values with spin–orbit coupling rest on a further run, with no atom moved. All the others leave it out.", "The hull is built from a list of measured and predicted phases of these elements, in the same method. Most of those were relaxed by a learned potential and then loosely by DFT, which in a few left the potential's cell as it was.", "In our tests the cohesive energies of 22 transition metals missed by 0.4 eV per atom on average, and a compound carries its elements' errors in proportion.", "The states at the Fermi level are averaged over about 0.1 eV.", "A label such as Cu1 counts that element's sites, in the structure's order.", "The formation energy is relative to fcc Cu, grey As and trigonal Te."], "values": {"formation_energy_eV_per_atom": -0.03, "energy_above_hull_meV_per_atom": 24, "cohesive_energy_eV_per_atom": 3.21, "band_gap_eV": 0.0, "states_at_fermi_level_per_eV_per_atom": 0.39, "unenhanced_sommerfeld_coefficient_mJ_per_K2_per_mol_of_atoms": 0.93, "density_g_per_cm3": 6.19, "volume_Å3_per_atom": 26.01, "magnetic_order": "none", "formation_energy_with_spin_orbit_eV_per_atom": -0.029, "band_gap_with_spin_orbit_eV": 0.0, "states_at_fermi_level_with_spin_orbit_per_eV_per_atom": 0.37, "dimensions_of_bonding": 3, "is_polar": true, "nearest_neighbours_Å": {"Cu–Te": 2.52, "As–Te": 2.65}, "neighbours": {"Cu1": "4 Te (1 at 2.53, 1 at 2.54 and 2 at 2.55 Å) [CuTe₄ tetrahedron, angles 103 to 112°]", "Cu2": "4 Te (1 at 2.52, 2 at 2.53 and 1 at 2.54 Å) [CuTe₄ tetrahedron, angles 106 to 112°]", "As": "4 Te (1 at 2.65 and 3 at 2.68 Å)", "Te1": "3 Cu (2 at 2.53 and 1 at 2.54 Å) and 1 As at 2.65 Å", "Te2": "3 Cu (2 at 2.52 and 1 at 2.53 Å) and 1 As at 2.68 Å", "Te3": "3 Cu (1 at 2.53, 1 at 2.54 and 1 at 2.55 Å) and 1 As at 2.68 Å"}, "lowest_mixture_of_other_formulas": [{"formula": "Cu5Te4", "space_group": "Pmm2", "share_of_atoms": 0.562, "formation_energy_eV_per_atom": -0.076, "structure_is_from": "our own calculations"}, {"formula": "As2Te3", "space_group": "C2/m", "share_of_atoms": 0.312, "formation_energy_eV_per_atom": -0.007, "structure_is_from": "the Materials Project"}, {"formula": "CuTe", "space_group": "Pmmn", "share_of_atoms": 0.125, "formation_energy_eV_per_atom": -0.069, "structure_is_from": "the Materials Project"}], "energy_above_that_mixture_meV_per_atom": 24}, "structure": {"cell": {"a": 8.369, "b": 7.188, "c": 6.92}, "sites": [["Cu", "2a", 0, 0.1645, 0], ["Cu", "4b", 0.249, 0.3284, 0.4985], ["As", "2a", 0, 0.8313, 0.5001], ["Te", "2a", 0, 0.1773, 0.6336], ["Te", "2a", 0, 0.8301, 0.1123], ["Te", "4b", 0.2387, 0.3431, 0.1332]], "relaxed_in": "r²SCAN+rVV10", "before_relaxation": {"source": "a calculated one from the Alexandria database", "space_group": "Pmn2_1", "cell": {"a": 8.509, "b": 7.295, "c": 7.018}, "sites": [["Cu", "2a", 0, 0.165, 0], ["Cu", "4b", 0.2491, 0.3297, 0.4995], ["As", "2a", 0, 0.8316, 0.5002], ["Te", "2a", 0, 0.1793, 0.6333], ["Te", "2a", 0, 0.8302, 0.1092], ["Te", "4b", 0.2376, 0.3424, 0.1337]]}}, "notes_on_the_results": {"notes": ["Another structure of this formula, one built by analogy with a form of Cu₃AsSe₄, in space group I-42m, lies 11 meV per atom below the crystal. That structure has a formation energy of −0.041 eV per atom and 26.1 Å³ per atom, and is listed with 8 atoms in its primitive cell. On its own mesh of k-points, that structure's gap is zero in r²SCAN+rVV10.", "The relaxed crystal is itself among the listed phases, one built by analogy with a form of Cu₃AsS₄.", "No lower state came from starting with parallel spins."], "on_the_method": {"known_error": "On compounds with a large volume per atom in our tests, it missed measured formation enthalpies by 0.06 eV per atom and volumes by 1.7% on average. Its competing phases and elements may have used any of our builds. Put on one zero, their energies agreed within 0.13 meV per atom in nine of ten, but about one magnetic run in fifty ended in another state."}}, "run_times": {"relaxation_and_ground_state": ["The learned potential PET-MAD, first guess at the structure, which DFT may not use (16 atoms): 13 s on 4 vCPUs (AMD EPYC).", "r²SCAN+rVV10 single point (16 atoms, 24 k-points, spin-polarised): 37 s on 4 vCPUs (AMD EPYC).", "r²SCAN+rVV10 single point, 4 runs (16 atoms): from 13 s (96 k-points, light settings) to 26 s (200 k-points) on 16 vCPUs (AMD EPYC), summing to 78 s.", "r²SCAN+rVV10 relaxation (16 atoms, 96 k-points, 5 steps): 24 s on 16 vCPUs (AMD EPYC).", "r²SCAN+rVV10 single point with band energies (16 atoms, 120 k-points, bands at 126 k-points): 44 s on 16 vCPUs (AMD EPYC).", "r²SCAN+rVV10 single point with density of states (16 atoms, 54 k-points, 432-point k-mesh for the density of states): 25 s on 16 vCPUs (AMD EPYC).", "r²SCAN+rVV10+SOC single point with density of states (16 atoms, 54 k-points, 432-point k-mesh for the density of states): 1.7 min on 16 vCPUs (AMD EPYC).", "Together these used 76 vCPU-minutes."]}}